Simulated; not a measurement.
{"formula": "Bi2(SeO4)(TeO3)2", "space_group": "C2/c", "property": "lattice thermal conductivity", "of": {"temperature_K": 300}, "method": {"name": "the phonons' Boltzmann equation with three-phonon, four-phonon and isotope scattering, and wave-like tunnelling between branches, on forces from r²SCAN", "program": "The DFT code, phono3py 4.13 and FourPhonon 1.3, with our own scripts for the force constants", "known_error": "In our tests near 300 K, some in PBEsol, crystals that were too anharmonic for this method or had imaginary modes came out at 0.3 to 4 times the measured value."}, "notes": ["Wavevectors q are in the reciprocal axes of the conventional cell.", "The vibrations are calculated without spin–orbit coupling, which can shift them with such heavy atoms.", "The remaining notes are on the crystal's structure and ground state.", "With spin–orbit coupling a gap in r²SCAN is usually too narrow, so it needn't be nearer the real one than the gap without."], "caution": "Some of these results are doubtful; see the notes after them.", "structure": {"cell": {"a": 16.073, "b": 7.671, "c": 8.178, "beta": 112.18}, "sites": [["Bi", "8f", 0.184, 0.1519, 0.1485], ["Te", "8f", 0.1165, 0.4293, 0.4641], ["Se", "4e", 0, 0.9019, 0.25], ["O", "8f", 0.0146, 0.2195, 0.9253], ["O", "8f", 0.0916, 0.0226, 0.309], ["O", "8f", 0.1302, 0.3753, 0.2495], ["O", "8f", 0.1954, 0.2711, 0.6201], ["O", "8f", 0.2012, 0.3857, 0.0039]], "relaxed_in": "r²SCAN", "starting_structure": "a measured one from the Crystallography Open Database"}, "values": {"conductivity_W_per_m_K": null}, "ground_state": {"method": "r²SCAN", "program": "dft", "energy_above_hull_meV_per_atom": 21, "magnetic_order": "none"}, "notes_on_the_results": {"notes": ["The conductivity isn't settled, since at 300 K the calculated widths of its phonons are on average 8.3% of their frequencies, and we trust this perturbation theory only up to 8%. Without four-phonon scattering, whose calculated rates are unsure once they are so high, the mean width would be 4.4%. The fitted force constants give no imaginary phonon.", "The solution itself came to 0.70 W/(m K), as a mean over directions. That and the figures below may be far off, and count as no values. In our tests, crystals that were too anharmonic mostly came out at 0.4 to 0.9 times their measured conductivities, but CuI at 4 times. The force constants were fitted to the forces in 70 randomly displaced supercells, with Born charges found by perturbation theory with r²SCAN.", "By direction, the solution came to 0.57 W/(m K) along a, 0.60 along b and 0.89 along c, and its principal values are 0.57, 0.60 and 0.93. The lowest lies 2° from a.", "The heat capacity is 2.08 MJ/(m³ K). In displacements as large as classical thermal motion's, the cubic forces are 15% of the harmonic ones. The strongest bonds set that figure, which says little of a loosely held atom. Over all the modes, most of which carry little heat, the phonons' widths are on average 8.3% of their frequencies, and would be 4.4% without four-phonon scattering. Four-phonon collisions make 27% of the scattering of those that carry the heat.", "Half of the heat is carried by phonons below 33 cm⁻¹, and nine tenths below 396, in a spectrum that reaches 894 and whose widest gap runs from 496 to 600. Half is carried by free paths of over 6.1 nm, in modes that hold 0.53% of the heat capacity. Half is carried by phonons that are faster than 1.7 km/s, and half by those that live longer than 3.3 ps. These medians follow whichever modes still carry the heat, so more scattering can raise them.", "By frequency, in steps of 100 cm⁻¹ from zero, the shares of the heat are 76, 8, 3, 3, 4, 0 and 4%, with 2% above 700. By branch, counted from the lowest at each wavevector, the first 6 carry 13, 27, 22, 3, 2 and 1%, and the other 84 together 33%.", "These are the 8 modes with the largest shares of the heat on this mesh of 210 wavevectors, each with its number of equivalent wavevectors, its frequency, speed and lifetime, and their joint share: branch 2 at q = (0, 1/7, 0), ×2, 13 cm⁻¹, 2.1 km/s, 40 ps, 6.2%; branch 3 at q = (1/3, 0, 0), ×2, 25 cm⁻¹, 3.2 km/s, 13 ps, 5.9%; branch 3 at q = (0, 0, 1/5), ×2, 33 cm⁻¹, 3.5 km/s, 7.8 ps, 4.8%; branch 2 at q = (1/3, 0, −1/5), ×2, 18 cm⁻¹, 2.0 km/s, 15 ps, 2.8%; branch 3 at q = (1/3, 1/7, 0), ×4, 25 cm⁻¹, 2.8 km/s, 4.6 ps, 2.6%; branch 3 at q = (0, 1/7, 0), ×2, 16 cm⁻¹, 2.5 km/s, 11 ps, 2.4%; branch 2 at q = (0, 0, 1/5), ×2, 18 cm⁻¹, 2.0 km/s, 11 ps, 2.1%; branch 2 at q = (0, 1/7, 1/5), ×4, 23 cm⁻¹, 1.9 km/s, 7.1 ps, 2.0%. The modes nearest Γ also stand for the longer waves that the mesh misses, so their shares, and those of the lowest frequencies, depend on the mesh. The four-phonon rates are sampled at random, so the lifetime and share of a mode that is scattered mostly that way can be far off.", "It would be 28% higher without four-phonon scattering, the same with one isotope of each element, and the same by relaxation times, which treat every collision as resisting the flow. Tunnelling between modes gives 49% of it, or 0.34 W/(m K), which is left out of the shares of the heat above. Our own correction for the longest sound waves, which phono3py's mesh samples poorly, gives 9% of the conductivity. In grains of 100 nm, whose walls scatter every phonon, it is 0.65 W/(m K), or 93% as much. That includes 0.34 W/(m K) of tunnelling, which was calculated again with the walls' scattering added to the modes' widths. Of the heat in those grains, tunnelling aside, half is carried below 33 cm⁻¹ and nine tenths below 428, and the lowest three branches carry 57%. With tunnelling, the conductivity within such a grain is 0.54 W/(m K) along a, 0.55 along b and 0.83 along c. Tunnelling isn't calculated again for the mean values without four-phonon scattering and with one isotope of each element, but is held at 0.34 W/(m K).", "By the fitted force constants, the lowest optical mode at Γ is 39 cm⁻¹, moving the atoms mostly along a, with 66% of its kinetic energy on Bi, 15% on Te and 14% on O; and the lowest mode of the waves that double the cell, at the zone-boundary point q = (1, 0, 0), is 21 cm⁻¹, moving the atoms mostly along b, with 47% of its kinetic energy on Bi, 33% on Te and 19% on O. Under 40 cm⁻¹ the fit can be off by tens of cm⁻¹, and can hide a weak instability. A mode can be low because its atoms are heavy, so these shares needn't show which atom is held most loosely.", "At 300 K its phonons are strongly damped. Heat then also shifts their frequencies, which is left out, and can change the value by a third or more.", "A separate calculation of its harmonic spectrum, by frozen waves, found no imaginary mode at its own wavevectors.", "The remaining notes are on the crystal's structure and ground state.", "The ground state's band edges weren't searched for again with spin–orbit coupling, so its gap with that may be too wide.", "Without spin–orbit coupling, a wide gap in r²SCAN of an oxide of Bi is typically within about 10% of the measured edge of absorption."]}, "run_times": {"this_property": ["Drawing of randomly displaced supercells: 4 s on 4 vCPUs (Intel Xeon).", "r²SCAN single point, 74 runs: from 15 s (90 atoms, 4 k-points) to 52 s (150 atoms, 4 k-points) on 16 vCPUs, summing to 35 min.", "r²SCAN DFPT permittivity and Born charges with their ground state (30 atoms, 3×3×3 k-mesh, further k-points of its own for the field's response): 34 s on 16 vCPUs (AMD EPYC).", "phono3py and FourPhonon, phonon Boltzmann transport with three-phonon scattering and randomly sampled four-phonon processes, after a fit of force constants to given forces (30 atoms, 210 three-phonon q-points): 9.5 min on 16 vCPUs (Intel Xeon).", "Together these used 12 vCPU-hours."]}}